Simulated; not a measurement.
{"step": "Rh(C2H4)2(Cp)* → Rh(C2H4)2* + (Cp)*", "covered_by": "H*, 8 in the cell, or 5.1 a nm²", "abbreviations": {"Cp": "cyclopentadienyl, C5H5"}, "face": "Rh(111)", "about": "Part of a network of reactions for the thermal atomic layer deposition of Rh on itself. The slab was cut from the crystal at rev-vdW-DF2's lattice (a = 3.811 Å), and is 6.6 Å thick, with its lowest 50% of atoms held. In rev-vdW-DF2's tests of this slab with Cl, CO and an adatom, a finer k-mesh than the energies' moved an energy of adsorption by up to 0.01 eV (0.6%), a wider cell (where the site was the same) by 0.04 eV (2.1%), and more held layers by 0.06 eV (3.0%), where the percentages are of those energies' mean size. The clean slab has no moment in rev-vdW-DF2, but r²SCAN+rVV10 has a magnetic state that is 3 meV an atom lower, which isn't used.", "method": "Plane-wave PAW DFT in our DFT code. rev-vdW-DF2 made the structures and vibrations, from starts that learned potentials proposed, and r²SCAN+rVV10, optB88-vdW and RPBE are single points on those structures. optB88-vdW is close kin to rev-vdW-DF2, so their agreement shows little. RPBE has no dispersion, so it binds large fragments too weakly, to the slab and to each other. A star marks what is adsorbed. Energies are electronic, with no zero-point energy unless they say so. PET-MAD ran with D3 dispersion. The slab is Rh100, with its lowest 50 atoms held, in a cell of 1.57 nm² by 27.5 Å, with a dipole correction. Its k-mesh is 2×2 shifted for structures and 3×3 for energies, which are extrapolated from a Gaussian smearing of 0.2 eV. Each energy had a search for lower electronic states. rev-vdW-DF2's also tested for a magnet, and the other methods have spin only where it found one. In a bond or a structure the slab's atoms are marked (s) and the layer's (l), and z is from the slab's highest atom under the layer alone. Atoms count as bonded within 1.22 times the sum of their covalent radii plus 0.1 Å, and hollows of different stacking aren't told apart. Wavenumbers are with the slab held still, so by the reduced mass the stretch of a bond to one of its atoms is too low, by up to about half where that atom is much the lighter. The layer is held still too, so the stretch of a heavy atom's bond to one of its light atoms can be several times too low. The layer's copies are spectators, and whatever the equation names is added to them. Every structure has that same count, which stay whole on the slab but are arranged anew, and its energy is taken against the layer alone, as its own search arranged it, which needn't be the lowest way. What is added can squeeze the spectators into the rest of a small cell, which can cost more than on a wide face at this coverage. Only a metal atom that is added, bare or in a complex, may bond to spectators, and not if one of its ligands is their like. Any other bond to one counts as another species, and so as another step. Whether such a layer would form, or last at a process's temperature, isn't tested here. Each reactant and product is at its lowest found, in a cell of its own with the whole layer. But Rh(C2H4)2(Cp)* was sought by landing the free molecule, so a lower form may lie behind a barrier. A path may pass through such a form, and the values still count from the given one.", "the_layer_alone_in_rev-vdW-DF2": {"copies_by_their_bonds": {"H to 3 Rh": 8}}, "search": "The learned potential PET-MAD began 32 scans, tried tops in 80 further arrangements of the spectators, and refined the lowest. DFT tried 3 of its lowest paths, and a lower one may exist. Moves between sites, of the spectators too, are taken to be faster than the step.", "known_errors": ["Against 15 barriers of small molecules on Ru, Rh, Ir and NiAl, derived from measurements (three are those of functionals that match molecular beams, one of them RPBE), the mean absolute error was 0.41 eV (46% of the mean size) in rev-vdW-DF2, 0.50 (55%) in r²SCAN+rVV10, 0.35 (39%) in optB88-vdW and 0.16 (18%) in RPBE. On average rev-vdW-DF2 put the 7 from the gas 0.56 eV (77%) too low, the 5 splittings on the surface 0.29 eV (31%) too low and the 3 recombinations 0.28 eV (22%) too high. In rev-vdW-DF2, 29 differences between them of over 0.2 eV (0.87 on average) were 58% off, and 86% had the right sign. So rev-vdW-DF2 missed our pass mark (0.2 eV and 25%, with differences under 50% off and 85% right in sign). RPBE met it. Trends between faces are barely tested. No measured case had a halogen, a precursor or a large ligand, or was on Mo or a silicide.", "In all 26 whole reactions that were checked against tabulated enthalpies (of metal halides, carbonyls and RuO₄), all four methods put the way from the gaseous precursor to the film too far uphill, by a mean 1.6 to 1.9 eV a molecule (47% to 57% of the mean size). Their spread doesn't show this error, and how it's shared among the steps is unknown.", "That check is of clean faces. Among spectators only two values were checked, water's binding among O on Ru and CO's barrier to burning among O on Rh (with 0.44 of a layer, against the measured 0.5), and the mean absolute error was 0.18 eV (20% of the mean size) in rev-vdW-DF2, 0.33 (37%) in r²SCAN+rVV10, 0.18 (21%) in optB88-vdW and 0.27 (30%) in RPBE. These are too few for a pass.", "A lower arrangement may exist. A fragment that is no step's reactant has seldom had such a start.", "Of 161 random states and tops on covered faces, a search twice as long from another seed found one lower by over 0.1 eV for 29 (18%), by 1.12 eV at most, and only a higher one for 25. It found one for 1 of the 2 that had none.", "In 14 random cases with no spin in the narrower cells, VASP's r²SCAN+rVV10 gave the saddles' heights over their two ends within 0.008 eV of this program's on average (1.0% of their mean size), and 0.04 eV at worst."], "outcome": "On the lowest proposed path DFT couldn't converge this step's saddle, so the barrier is only an estimate, which may be too high or too low. The top is no stationary point: DFT relaxed it with its reacting coordinates held where PET-MAD's path was highest, and with springs on any other bond within the adsorbate that was about to part. Its distances from the slab were held too, as a first relaxation slid away from that point or was otherwise unsound. ", "in_rev-vdW-DF2": {"apart": {"Rh(C2H4)2(Cp)*": "C to 1 Rh (×5)"}, "at_the_top": {"bonds_to_the_slab_Å": {"C14–Rh(s)": [2.16], "C16–Rh(s)": [2.21], "C18–Rh(s)": [2.18], "C20–Rh(s)": [2.24], "C22–Rh(s)": [2.13]}, "own_bonds_Å": {"Rh1–C2": 2.1, "Rh1–C5": 2.11, "C2–C5": 1.41, "Rh1–C8": 2.13, "Rh1–C11": 2.09, "C8–C11": 1.41, "Rh1–C16": 2.41, "C14–C16": 1.46, "C16–C18": 1.47, "C18–C20": 1.43, "C14–C22": 1.49, "C20–C22": 1.48}, "bader_charge_e": 0.11, "bader_charges_e": {"Rh1": 0.42, "C2": -0.07, "C5": -0.09, "C8": -0.09, "C11": -0.07, "C14": -0.15, "C16": -0.2, "C18": -0.08, "C20": -0.08, "C22": -0.08}, "work_function_eV": {"the_layer_alone": 5.48, "with_it": 4.19}, "wavenumbers_cm-1": "16i 30 46 61 72 84 103 127 131 148 159 227 296 342 383 397 409 428 452 542 593 639 654 670 705 742 754 774 788 793 800 845 873 878 903 915 924 957 967 970 976 995 1032 1165 1178 1184 1191 1202 1230 1266 1305 1343 1389 1417 1464 1482 2763 2844 2867 2994 3001 3008 3041 3047 3076 3088 3090 3099 3103", "to_the_nearest_spectators_Å": ["H10–H(l) 2.31", "H19–H(l) 2.51", "H4–H(l) 2.91"]}}, "notes": ["The clean face's top is no saddle.", "In RPBE the reactant lies above the free molecule at this structure, so barriers and rates from that state mean little there."], "doubts": ["The barrier to getting through the layer from the gas has no estimate here, and may be what limits this step."], "notes_on_the_results": {"doubts": ["Another path has a saddle in rev-vdW-DF2, at -0.17 eV from this top."]}, "run_times": ["a search for a fragment's layers with the learned potential PET-MAD (137 atoms): 1,607 s on 16 vCPUs (AMD EPYC).", "anneals by molecular dynamics, and relaxations with a learned potential, and not DFT (108 atoms): 67 s on one shared H100.", "relaxations with a learned potential, and not DFT (108 atoms): 1 s on one shared H100.", "rev-vdW-DF2 relaxation of a slab in our DFT code, 4 runs (108 atoms): 54 to 100 s each on 16 vCPUs (AMD EPYC, Intel Xeon).", "rev-vdW-DF2 single point on a slab in our DFT code, with a search for lower electronic states, 4 runs (108 to 131 atoms): 49 to 2,113 s each on 16 vCPUs (AMD EPYC, Intel Xeon).", "a search for a fragment's poses with the learned potential PET-MAD (123 atoms): 1,338 s on 16 vCPUs (AMD EPYC).", "a search for a step's saddles with the learned potential PET-MAD, 2 runs (123 to 131 atoms): 3,791 to 4,609 s each on 16 vCPUs (AMD EPYC).", "a search for a fragment's poses among spectators with the learned potential PET-MAD (131 atoms): 418 s on 16 vCPUs (Intel Xeon).", "rev-vdW-DF2 search for a saddle and its ends in our DFT code, with the learned potential PET-MAD choosing the steps, 2 runs (131 atoms): 13,639 to 14,502 s each on 16 vCPUs (AMD EPYC).", "r²SCAN+rVV10 single point on a slab in our DFT code, with a search for lower electronic states, 2 runs (108 to 131 atoms): 271 to 918 s each on 16 vCPUs (AMD EPYC, Intel Xeon).", "optB88-vdW single point on a slab in our DFT code, with a search for lower electronic states, 2 runs (108 to 131 atoms): 90 to 250 s each on 16 vCPUs (AMD EPYC, Intel Xeon).", "RPBE single point on a slab in our DFT code, with a search for lower electronic states, 2 runs (108 to 131 atoms): 100 to 114 s each on 16 vCPUs (AMD EPYC).", "rev-vdW-DF2 relaxation of a held top in our DFT code, with the learned potential PET-MAD choosing the steps, 2 runs (131 atoms): 615 to 1,075 s each on 16 vCPUs (Intel Xeon).", "rev-vdW-DF2 force constants of an adsorbate by finite differences in our DFT code, 4 runs (131 atoms): 1,107 to 2,690 s each on 16 vCPUs (AMD EPYC, Intel Xeon)."]}